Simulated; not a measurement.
{"formula": "C2H12ClNNa2O8P2", "space_group": "P2_1/m", "property": "lattice thermal conductivity", "of": {"temperature_K": 300}, "method": {"name": "the phonons' Boltzmann equation with three-phonon, four-phonon and isotope scattering, and wave-like tunnelling between branches, on forces from r²SCAN+rVV10", "program": "The DFT code, phono3py 4.13 and FourPhonon 1.3, with our own scripts for the force constants", "known_error": "In our tests near 300 K, some in PBEsol, crystals that were too anharmonic for this method or had imaginary modes came out at 0.3 to 4 times the measured value."}, "notes": ["An element's sites are numbered in the order in which the structure lists them.", "Wavevectors q are in the reciprocal axes of the conventional cell.", "The remaining notes are on the crystal's structure and ground state.", "The gap in r²SCAN+rVV10 is typically 20 to 30% too narrow, by our tests."], "caution": "Some of these results are doubtful; see the notes after them.", "structure": {"cell": {"a": 5.454, "b": 10.269, "c": 10.202, "beta": 104.71}, "sites": [["Na", "2a", 0, 0, 0], ["Na", "2e", 0.3293, 0.25, 0.9916], ["C", "2e", 0.2373, 0.25, 0.3669], ["C", "2e", 0.2625, 0.25, 0.52], ["P", "4f", 0.3741, 0.0987, 0.317], ["O", "4f", 0.2025, 0.5102, 0.3581], ["O", "4f", 0.2434, 0.0636, 0.8537], ["O", "4f", 0.3381, 0.0953, 0.1665], ["O", "4f", 0.3546, 0.5885, 0.5992], ["N", "2e", 0.9602, 0.25, 0.296], ["H", "2e", 0.4614, 0.25, 0.5759], ["H", "2e", 0.9253, 0.25, 0.1903], ["H", "4f", 0.1308, 0.6707, 0.6736], ["H", "4f", 0.1241, 0.0577, 0.7655], ["H", "4f", 0.1722, 0.1638, 0.5494], ["H", "4f", 0.265, 0.5429, 0.4558], ["H", "4f", 0.3933, 0.0144, 0.8476], ["Cl", "2e", 0.8106, 0.25, 0.9749]], "relaxed_in": "r²SCAN+rVV10", "starting_structure": "a measured one from the Crystallography Open Database"}, "values": {"conductivity_W_per_m_K": null}, "ground_state": {"method": "r²SCAN+rVV10", "program": "dft", "energy_above_hull_meV_per_atom": 76, "magnetic_order": "none"}, "notes_on_the_results": {"notes": ["The conductivity isn't settled, since the calculation gives its phonons a mean width of 14.2% of their frequencies, which is too wide for the method, whose limit is 8%. That width may be the method's error, since the crystal has stiff bonds, with phonons up to 3694 cm⁻¹, and where such bonds swing, as in a molecular ion, this method can overstate four-phonon scattering. Without four-phonon scattering, whose calculated rates are unsure once they are so high, the mean width would be 2.7%. The fitted force constants give no imaginary phonon.", "Much of the heat would pass by tunnelling between modes, which this method overestimates in a crystal of weakly bound layers, chains or molecules. The solution itself came to 1.71 W/(m K), as a mean over directions. That and the figures below may be far off, and count as no values. In our tests, crystals that were too anharmonic mostly came out at 0.4 to 0.9 times their measured conductivities, but CuI at 4 times. The force constants were fitted to the forces in 70 randomly displaced supercells, with Born charges found by perturbation theory with r²SCAN.", "By direction, the solution came to 2.00 W/(m K) along a, 1.35 along b and 1.68 along c, and its principal values are 1.35, 1.63 and 2.14. The lowest lies along b. The lowest isn't settled, since much of it is tunnelling between modes, which this method overestimates across weakly bound layers or chains.", "The heat capacity is 2.07 MJ/(m³ K). In displacements as large as classical thermal motion's, the cubic forces are 16% of the harmonic ones. The strongest bonds set that figure, which says little of a loosely held atom. Over all the modes, most of which carry little heat, the phonons' widths are on average 14.2% of their frequencies, and would be 2.7% without four-phonon scattering. Four-phonon collisions make 28% of the scattering of those that carry the heat.", "Half of the heat is carried by phonons below 48 cm⁻¹, and nine tenths below 109, in a spectrum that reaches 3694 and whose widest gap runs from 1648 to 2564. Half is carried by free paths of over 11 nm, in modes that hold 0.65% of the heat capacity. Half is carried by phonons that are faster than 2.4 km/s, and half by those that live longer than 4.2 ps. These medians follow whichever modes still carry the heat, so more scattering can raise them.", "By frequency, 33% of the heat is carried below 40 cm⁻¹, and from there, in steps of 20 cm⁻¹, the shares are 38, 12, 4, 4, 2, 2 and 1%, with 4% above 180. By branch, counted from the lowest at each wavevector, the first 6 carry 26, 30, 12, 11, 3 and 2%, and the other 162 together 16%.", "These are the 8 modes with the largest shares of the heat on this mesh of 63 wavevectors, each with its number of equivalent wavevectors, its frequency, speed and lifetime, and their joint share: branch 3 at q = (1/7, 0, 0), ×2, 49 cm⁻¹, 5.0 km/s, 6.6 ps, 7.6%; branch 2 at q = (1/7, 0, 0), ×2, 25 cm⁻¹, 3.5 km/s, 12 ps, 6.6%; branch 2 at q = (1/7, 0, −1/3), ×2, 40 cm⁻¹, 3.4 km/s, 7.1 ps, 4.8%; branch 1 at q = (1/7, 0, 0), ×2, 25 cm⁻¹, 2.7 km/s, 13 ps, 4.4%; branch 4 at q = (1/7, 1/3, 0), ×4, 61 cm⁻¹, 3.3 km/s, 3.3 ps, 3.6%; branch 4 at q = (1/7, 0, −1/3), ×2, 58 cm⁻¹, 3.9 km/s, 4.0 ps, 3.6%; branch 2 at q = (0, 1/3, 0), ×2, 31 cm⁻¹, 2.6 km/s, 7.1 ps, 3.2%; branch 1 at q = (0, 0, 1/3), ×2, 26 cm⁻¹, 2.2 km/s, 9.6 ps, 3.1%. The modes nearest Γ also stand for the longer waves that the mesh misses, so their shares, and those of the lowest frequencies, depend on the mesh. The four-phonon rates are sampled at random, so the lifetime and share of a mode that is scattered mostly that way can be far off.", "It would be 25% higher without four-phonon scattering, the same with one isotope of each element, and the same by relaxation times, which treat every collision as resisting the flow. Tunnelling between modes gives 55% of it, or 0.94 W/(m K), which is left out of the shares of the heat above. Our own correction for the longest sound waves, which phono3py's mesh samples poorly, gives 10% of the conductivity. In grains of 100 nm, whose walls scatter every phonon, it is 1.60 W/(m K), or 94% as much. That includes 0.94 W/(m K) of tunnelling, which was calculated again with the walls' scattering added to the modes' widths. Of the heat in those grains, tunnelling aside, half is carried below 49 cm⁻¹ and nine tenths below 123, and the lowest three branches carry 64%. Tunnelling isn't calculated again for the mean values without four-phonon scattering and with one isotope of each element, but is held at 0.94 W/(m K).", "By the fitted force constants, the lowest optical mode at Γ is 46 cm⁻¹, with 47% of its kinetic energy on O (16% on O2 and 14% on O4), 17% on Na (16% on Na1), 14% on Cl and 12% on P; and the lowest mode of the waves that double the cell, at q = (0, 0, 1/2), is 33 cm⁻¹, moving the atoms mostly along a, with 37% of its kinetic energy on O (13% on O3 and 12% on O2), 21% on Na (10% on Na2 and 10% on Na1), 15% on Cl and 15% on P. Under 40 cm⁻¹ the fit can be off by tens of cm⁻¹, and can hide a weak instability. A mode can be low because its atoms are heavy, so these shares needn't show which atom is held most loosely.", "At 300 K its phonons are strongly damped. Heat then also shifts their frequencies, which is left out, and can change the value by a third or more. The widths and the four-phonon share may be too high, and the conductivity too low, since the crystal has stiff bonds, with phonons up to 3694 cm⁻¹, and where such bonds swing, as in a molecular ion, this method can overstate four-phonon scattering. Hydrogen's zero-point motion is large, and its effect on the force constants is left out. In our test, r²SCAN gave LiH 1.5 times its measured conductivity, and NaH 3 times a pressed pellet's.", "A separate calculation of its harmonic spectrum, by frozen waves, found no imaginary mode at its own wavevectors."]}, "run_times": {"this_property": ["Drawing of randomly displaced supercells: 9 s on 4 vCPUs (AMD EPYC).", "r²SCAN+rVV10 single point, 74 runs: from 7 s (168 atoms, 2 k-points) to 64 s (280 atoms, 4 k-points) on 16 vCPUs, summing to 23 min.", "r²SCAN DFPT permittivity and Born charges with their ground state (56 atoms, 20 k-points, further k-points of its own for the field's response): 22 s on 16 vCPUs (AMD EPYC).", "phono3py and FourPhonon, phonon Boltzmann transport with three-phonon scattering and randomly sampled four-phonon processes, after a fit of force constants to given forces (56 atoms, 63 three-phonon q-points): 20 min on 32 vCPUs (AMD EPYC).", "Together these used 17 vCPU-hours."]}}